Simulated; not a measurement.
{"formula": "PbTe0.114S0.886", "space_group": "Fm-3m", "property": "random alloy", "of": {"alloy": "PbTe1-xSx", "x": 0.886}, "method": {"name": "r²SCAN+rVV10 on a special quasirandom cell of 70 atoms, at 0 K and without the entropy of mixing; the gap is HSE06's without spin–orbit coupling, self-consistent on one k-point, plus what a dense mesh adds in the end members, and with degenerate band edges averaged", "program": "The DFT code, and icet 4.0 for the arrangement", "known_error": "In our tests on 56 compounds of Tl, Pb or Bi, HSE06 without spin–orbit coupling missed the measured gap by 0.5 eV on average, and was usually too wide."}, "notes": ["The cell holds only 4 Te atoms, so it is a rough stand-in for a random alloy, above all for the bowing.", "The distances are means over each shared site's 6 nearest atoms.", "Our list of phases has no other structure of this formula, so none was compared."], "values": {"band_gap_eV": 0.85, "band_gap_with_spin_orbit_eV": null, "gap_type": "direct", "valence_top_at": "L", "conduction_bottom_at": "L", "bowing_at_this_x_eV": -0.03, "end_members_gaps_in_this_structure_eV": {"PbTe": 1.15, "PbS": 0.8}, "mixing_energy_meV_per_atom": 17.1, "interaction_parameter_eV_per_shared_site": 0.337, "formation_energy_eV_per_atom": -0.633, "density_g_per_cm3": 7.66, "volume_Å3_per_atom": 27.1, "volume_above_vegards_law_percent": 0.2, "mean_nearest_neighbour_distances_Å": {"Pb–Te": 3.15, "Pb–S": 2.99}}, "structure": {"cell": {"a": 6.008}, "sites": [["Pb", "4a", 0, 0, 0], [{"Te": 0.114, "S": 0.886}, "4b", 0.5, 0.5, 0.5]], "relaxed_in": "r²SCAN+rVV10", "starting_structure": "one between the relaxed PbTe and PbS, both begun in the structure of PbTe, which is a measured one from the Crystallography Open Database"}, "ground_state": {"method": "r²SCAN+rVV10", "program": "dft", "energy_above_hull_meV_per_atom": 17}, "notes_on_the_results": {"notes": ["The gap with spin–orbit coupling has no value, since the coupling may have inverted r²SCAN+rVV10's bands, whose gap is 0.63 eV without it. Taken as it stands, the coupling's change of −0.50 eV would give 0.35 eV.", "The structure is the supercell's average, in PbTe's symmetry, and the atoms lie up to 0.30 Å from its sites. A learned potential took the relaxation's first steps, and DFT finished it.", "The formation energy is relative to fcc Pb, orthorhombic S₈ and trigonal Te."]}, "run_times": {"this_property": ["r²SCAN+rVV10 single point, 6 runs (2 atoms): from 3 s (6×6×6 k-mesh, spin-polarised) to 8 s (8×8×8 k-mesh) on 4 vCPUs, summing to 31 s.", "r²SCAN+rVV10 relaxation, 3 runs (2 atoms): from 7 s (9×9×9 k-mesh, 4 steps) to 14 s (7×7×7 k-mesh, 5 steps) on 4 vCPUs (Intel Xeon), summing to 31 s.", "r²SCAN+rVV10 relaxation (70 atoms, 2×2×2 k-mesh, 6 steps): 8.3 min on 16 vCPUs (AMD EPYC).", "r²SCAN+rVV10 single point with band energies, 6 runs (2 atoms): from 2 s (5×5×5 k-mesh, bands at 47 k-points) to 8 s (5×5×5 k-mesh, bands at 13 k-points) on 4 vCPUs, summing to 21 s.", "r²SCAN+rVV10 single point with band energies (70 atoms, 1 k-point, bands at 4 k-points): 71 s on 16 vCPUs (AMD EPYC).", "r²SCAN+rVV10+SOC single point with band energies, 4 runs (2 atoms): from 7 s (35 k-points, bands at 2 k-points) to 38 s (5×5×5 k-mesh, with a search for the band edges) on 4 vCPUs (Intel Xeon), summing to 72 s.", "r²SCAN+rVV10+SOC single point with band energies (70 atoms, 1 k-point, bands at 1 k-point): 7.1 min on 16 vCPUs (AMD EPYC).", "The learned potential PET-MAD, first guess at the structure, which DFT may not use (2 atoms): 9 s on 4 vCPUs (Intel Xeon).", "The learned potential PET-MAD, relaxations of the shaken end members, with the choice of their supercell (70 atoms): 23 s on 4 vCPUs (Intel Xeon).", "HSE06 single point with band energies, 4 runs (2 atoms, bands at 2 k-points): from 5 s to 11 s (both of those: 35 k-points) on 16 vCPUs, summing to 37 s.", "icet and the learned potential PET-MAD, search for a special quasirandom structure, and its relaxation to start DFT from (70 atoms): 18 s on 4 vCPUs (AMD EPYC).", "HSE06 single point with unfolded bands (70 atoms, 1 k-point, bands at 1 k-point): 12 min on 16 vCPUs (Intel Xeon).", "Together these used 8.0 vCPU-hours.", "Of these, the runs added for a random alloy's supercell used 8.0 vCPU-hours.", "Its runs, timed or not, include those on its pure end members."]}}